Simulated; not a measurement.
{"formula": "MoSeS", "space_group": "P-6m2", "property": "spin–orbit splittings at the band edges", "method": {"name": "r²SCAN with spin–orbit coupling", "program": "dft", "known_error": "In our tests on 11 semiconductors with no atom heavier than tellurium, r²SCAN's split-off energies were typically 5% under the measured ones (in Carrier and Wei, arXiv:cond-mat/0403409), while its gaps are usually too narrow, and its spin splittings have had only one test against measurement (Sakano et al., arXiv:1205.3005)."}, "notes": ["The bands, and so the gap, were made self-consistent with spin–orbit coupling, with no atom moved."], "caution": "The crystal's structure or ground state is in some doubt; see the notes after the results.", "structure": {"cell": {"a": 3.237, "c": 12.766}, "sites": [["Mo", "1a", 0, 0, 0], ["Mo", "1d", "1/3", "2/3", 0.5], ["Se", "2g", 0, 0, 0.3683], ["S", "2h", "1/3", "2/3", 0.1204]], "relaxed_in": "r²SCAN+rVV10", "starting_structure": "a calculated one from the Alexandria database"}, "values": {"r²SCAN_gap_without_the_coupling_eV": 0.65, "r²SCAN_gap_with_the_coupling_eV": 0.64, "valence_top_at": "Γ", "conduction_bottom_at": "K", "valence_spin_splitting_meV": 0, "valence_spin_splitting_coefficient_α_eV_Å": "under 0.05", "conduction_spin_splitting_meV": 3}, "measured": ["Measured on MoSSe (P3m1): band gap 1.96 eV (film, 1 layer, 13 K, scanning tunnelling spectroscopy).", "Measured on MoSSe (P3m1): optical gap 1.68 eV (film, 1 layer, photoluminescence)."], "ground_state": {"method": "r²SCAN+rVV10", "program": "dft", "energy_above_hull_meV_per_atom": 13, "magnetic_order": "none"}, "notes_on_the_results": {"notes": ["Without the coupling, neither edge is a threefold level that lies clear of the other bands, so no split-off energy is given.", "Spins at the valence edge: the band's two branches lie within 1 meV of each other. Near Γ they have no splitting that is linear in k, or one with a coefficient under 0.05 eV Å.", "Spins at the conduction edge: the band's two branches lie 2.8 meV apart. The edge is a valley away from the k-points at which time reversal makes them meet, so it has no linear coefficient.", "The remaining notes are on the crystal's structure and ground state.", "At its size, the gap in r²SCAN+rVV10 is typically 20 to 40% too narrow, by our tests, and can be under half the real one."]}, "run_times": {"this_property": ["r²SCAN single point, 2 runs (6 atoms): 5 s (98 k-points) and 7 s (432 k-points) on 4 vCPUs (AMD EPYC).", "r²SCAN single point with band energies, 2 runs (6 atoms, 300 k-points): 6 s (bands at 13 k-points) and 13 s (bands at 124 k-points) on 4 vCPUs (AMD EPYC).", "r²SCAN+SOC single point with band energies (6 atoms, 243 k-points, with a search for the band edges over many further k-points): 11 s on 16 vCPUs (AMD EPYC).", "Together these used 5.0 vCPU-minutes."]}}